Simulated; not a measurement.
{"formula": "V6MnSi", "space_group": "Pm-3", "property": "optical response and colour of a metal", "method": {"name": "r²SCAN", "program": "dft", "known_error": "In our tests on 21 metals, its reflectance near 633 nm missed the measured one by 4 percentage points in the median, but by 19 to 28 in copper, TiN and AuAl₂, and in an earlier test by 38 in VN."}, "notes": ["The spectrum is that of independent particles, without local fields or spin–orbit coupling. The free electrons' damping isn't calculated, but taken as 0.1 eV. The transitions between bands are smeared by 0.1 eV, and their lifetimes, which would smooth peaks and dips, are left out.", "A reflectance is a flat surface's at normal incidence, and the colour is that of its mirror reflection in daylight. They and ε are means over polarisations. The film is free-standing and has that mean ε, and the sunlight is AM1.5G. The sphere is far smaller than the wavelength, and a value for a range is a mean over photon energy. The dip is the lowest clear local minimum from 390 to 750 nm, and its place is only rough.", "These are the figures of the magnetic order that is given, and can change much with that order. The plasma energy and colour can be far off if the moments are false.", "The lowest plasmon is taken as the first energy at which ε₁ rises through zero with an ε₂ under 2, or under 5 if that zero is sharp. The strongest peak of energy loss can lie far higher. Over 8 eV ε₁ often grazes zero, so the plasmon can be many eV wide, and another zero could have counted. Its energy hasn't been tested against measurement.", "The remaining notes are on the crystal's structure and ground state.", "r²SCAN can give a metal moments that are too large, or that the real one lacks, and can choose the wrong order."], "structure": {"cell": {"a": 4.681}, "sites": [["V", "6f", 0.247, 0, 0.5], ["Mn", "1a", 0, 0, 0], ["Si", "1b", 0.5, 0.5, 0.5]], "relaxed_in": "r²SCAN", "starting_structure": "a calculated one from the Alexandria database"}, "values": {"unscreened_plasma_energy_of_free_electrons_eV": 2.95, "lowest_plasmon_eV": 21.37, "interband_onset_eV": null, "reflectance_percent": {"450 nm": 57, "550 nm": 63, "633 nm": 64, "650 nm": 65}, "permittivity_at_633_nm": {"ε1": -6.5, "ε2": 29}, "dip_in_reflectance": {"wavelength_nm": 420, "reflectance_percent": 55}, "interband_ε2": {"0.5 eV": 104, "0.75 eV": 86, "1 eV": 71, "1.25 eV": 62, "1.5 eV": 52, "2 eV": 29, "3 eV": 20, "5 eV": 11}, "plasmonic_quality_−ε1/ε2_at_633_nm": 0.22, "colour_CIELAB": {"L*": 83, "a*": -1, "b*": 5, "C*": 5}, "sunlight_absorbed_by_an_opaque_piece_percent": 34, "daylight_through_a_10_nm_film_percent": 15, "absorption_of_a_small_sphere_in_water_um2_per_um3": {"400 to 700 nm": 11, "700 to 1350 nm": 2.7}, "mean_interband_ε2_from_800_to_2500_nm": 73}, "ground_state": {"method": "r²SCAN", "program": "dft", "energy_above_hull_meV_per_atom": 30, "magnetic_order": "ferrimagnetic"}, "notes_on_the_results": {"notes": ["The mean ε₁ first rises through zero at 0.25 eV, but with an ε₂ of 156 that is too damped to count as a plasmon. The lowest zero that is sharp, or has little loss, is the plasmon at 21.37 eV.", "The mean ε₂ of the transitions between bands is already over 1 at 0.3 eV, the lowest energy that is looked at, so no onset is given. A clear window, in which it stays under 1 just above the plasmon, is looked for only where the plasmon lies under 5 eV.", "The absorption of a small sphere of it in water has no strong, clear peak between 0.5 and 5 eV, but rises to 45 μm² per μm³ by 5 eV. The sphere's plasmon needs ε₁ near −3.5 and a small ε₂."]}, "run_times": {"this_property": ["r²SCAN single point with independent-particle optics (8 atoms, 864 k-points, 68 empty bands, k·p interpolation between the k-points, spin-polarised): 13 min on 4 vCPUs (AMD EPYC)."]}}